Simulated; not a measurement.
{"formula": "CdAs2", "space_group": "I4_122", "property": "infrared spectrum", "method": {"name": "r²SCAN+rVV10, from the harmonic vibrations at Γ and the Born charges, with the response to a field in r²SCAN", "program": "dft", "known_error": "In our tests of r²SCAN on 200 measured infrared and Raman lines of 41 crystals, half of the frequencies were within 1.6% and nine in ten within 7%, soft ones worst, but no intensity was compared with a measurement."}, "notes": ["The lines are at their harmonic, transverse frequencies. Stability away from Γ wasn't calculated. Intensities are areas, averaged over directions and for a mole of the formula as it's written. A relative one has the largest as 100, and is null where symmetry forbids the line. Brackets give the direction of the field that is absorbed. Only the main shares of the kinetic energy are given. A line with no motion named may still stretch bonds."], "caution": "The crystal's structure or ground state is in some doubt; see the notes after the results.", "values": {"infrared_active_lines": 6, "strongest_line_cm-1": 192, "its_intensity_km_per_mol": 124, "total_intensity_km_per_mol": 335, "highest_polar_longitudinal_frequency_cm-1": 246, "lines": [{"frequency_cm-1": 50, "symmetry": "E (⊥ c)", "relative_intensity": 19, "raman_active": true, "kinetic_energy": "Cd 66%, As 34%"}, {"frequency_cm-1": 82, "symmetry": "A2 (∥ c)", "relative_intensity": 19, "raman_active": false, "kinetic_energy": "As 73%, Cd 27%"}, {"frequency_cm-1": 112, "symmetry": "B1", "relative_intensity": null, "raman_active": true, "kinetic_energy": "Cd 73%, As 27%"}, {"frequency_cm-1": 119, "symmetry": "E (⊥ c)", "relative_intensity": 58, "raman_active": true, "kinetic_energy": "Cd 79%, As 21%"}, {"frequency_cm-1": 140, "symmetry": "B1", "relative_intensity": null, "raman_active": true, "kinetic_energy": "As 73%, Cd 27%"}, {"frequency_cm-1": 189, "symmetry": "B2", "relative_intensity": null, "raman_active": true, "kinetic_energy": "As 100%"}, {"frequency_cm-1": 192, "symmetry": "A2 (∥ c)", "relative_intensity": 100, "raman_active": false, "kinetic_energy": "As 70%, Cd 30%"}, {"frequency_cm-1": 198, "symmetry": "E (⊥ c)", "relative_intensity": 68, "raman_active": true, "kinetic_energy": "As 89%"}, {"frequency_cm-1": 224, "symmetry": "A1", "relative_intensity": null, "raman_active": true, "kinetic_energy": "As 100%", "motion": "stretches As–As"}, {"frequency_cm-1": 246, "symmetry": "E (⊥ c)", "relative_intensity": 7, "raman_active": true, "kinetic_energy": "As 98%", "motion": "stretches As–As"}, {"frequency_cm-1": 258, "symmetry": "B2", "relative_intensity": null, "raman_active": true, "kinetic_energy": "As 100%", "motion": "stretches As–As"}]}, "structure": {"cell": {"a": 7.98, "c": 4.693}, "sites": [["Cd", "4a", 0, 0, 0], ["As", "8f", 0.4397, 0.25, 0.125]], "relaxed_in": "r²SCAN+rVV10", "starting_structure": "a calculated one from the Materials Project"}, "ground_state": {"method": "r²SCAN+rVV10", "program": "dft", "energy_above_hull_meV_per_atom": 0, "magnetic_order": "none"}, "notes_on_the_results": {"notes": ["By symmetry, the optical modes are A1 + 2B1 + 2B2, seen in Raman spectra alone; 2A2, seen in infrared spectra alone; and 4E, seen in both Raman and infrared spectra.", "The Born charges, as means over directions and each element's atoms, are 2.43 for Cd and −1.21 for As.", "The remaining notes are on the crystal's structure and ground state.", "At its size, the gap in r²SCAN+rVV10 is typically 20 to 40% too narrow, by our tests, and can be under half the real one."]}, "run_times": {"this_property": ["r²SCAN+rVV10 finite-difference Γ-point phonons with their ground state (6 atoms, 160 k-points): 72 s on 16 vCPUs (AMD EPYC).", "r²SCAN DFPT permittivity and Born charges with their ground state (6 atoms, 160 k-points, 1,440-point k-mesh for the field's response in a reduced basis): 8.9 min on 4 vCPUs (AMD EPYC).", "Together these used 55 vCPU-minutes."]}}